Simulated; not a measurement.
{"formula": "Tl4S3", "space_group": "P2_1/c", "property": "surface energy and band edges", "of": {"face": "(0 1 0)", "termination": "Tl, with half a plane of Tl at 0.74 Å, S at 1.34 Å and S at 2.60 Å beneath it as cut"}, "method": {"name": "r²SCAN+rVV10 on a slab", "program": "dft"}, "notes": ["The cut isn't flat, but goes round some atoms.", "The cut breaks 16.7 Tl–S (2.98 to 3.24 Å) bonds per nm², besides 11.7 Tl–Tl (3.46 to 3.73 Å) contacts, for the two new faces together.", "The slab is bare and stoichiometric. A learned potential (PET-OMat) chose its cut and starting positions, from which r²SCAN+rVV10 relaxed it, with its middle held.", "The values leave out spin–orbit coupling.", "The remaining notes are on the crystal's structure and ground state.", "Without spin–orbit coupling, a narrow gap in r²SCAN+rVV10 of a compound of Sb, Te, Hg or Tl can be too wide as well as too narrow."], "caution": "Some of these results are doubtful; see the notes after them.", "structure": {"cell": {"a": 7.712, "b": 12.999, "c": 7.97, "beta": 103.59}, "sites": [["Tl", "4e", 0.0542, -0.001, 0.2842], ["Tl", "4e", 0.16, 0.2309, 0.034], ["Tl", "4e", 0.3783, 0.6854, 0.5893], ["Tl", "4e", 0.3846, 0.5579, 0.2064], ["S", "4e", 0.0559, 0.7502, 0.2674], ["S", "4e", 0.2674, 0.0448, 0.034], ["S", "4e", 0.409, 0.1421, 0.553]], "relaxed_in": "r²SCAN+rVV10", "starting_structure": "a measured one from the Crystallography Open Database", "slab": {"atoms": 28, "thickness_A": 13.0, "surface_cell": {"a": 7.97, "b": 7.71, "gamma": 76.4}}}, "values": {"surface_energy_J_per_m2": null, "ionisation_energy_eV": null, "electron_affinity_eV": null}, "ground_state": {"method": "r²SCAN+rVV10", "program": "dft", "energy_above_hull_meV_per_atom": 0, "magnetic_order": "none"}, "notes_on_the_results": {"notes": ["More than 3.5 Å below the face, neighbouring atoms move 0.5 Å against each other as the slab relaxes, so it may no longer be a piece of this crystal. So its figures are unreliable, and none is given as a value."], "on_the_method": {"known_error": "None applies, since it gives no value."}}, "run_times": {"this_property": ["The learned potential PET-OMat, first guess at the structure, which DFT may not use (28 atoms): 10 s on 4 vCPUs (AMD EPYC).", "The learned potential PET-OMat, screening and relaxations of candidate slabs, 3 runs (at most 128 atoms): from 2.2 min (1 face) to 12 min (14 faces) on 16 vCPUs (AMD EPYC), summing to 16 min.", "r²SCAN+rVV10 relaxation in a fixed cell, 8 runs (cell with vacuum): from 54 s (56 atoms, 6 k-points, 10 steps) to 4.2 min (56 atoms, 6 k-points, 8 steps) on 16 vCPUs, summing to 16 min.", "r²SCAN+rVV10 single point, 16 runs: from 6 s (28 atoms, 24 k-points) to 67 s (84 atoms, 12 k-points, cell with vacuum) on 16 vCPUs, summing to 7.5 min.", "r²SCAN+rVV10 single point with band energies, 4 runs: from 17 s (28 atoms, 24 k-points, bands at 1 k-point) to 5.5 min (112 atoms, 6 k-points, bands at 17 k-points, cell with vacuum) on 16 vCPUs (Intel Xeon), summing to 10 min.", "r²SCAN+rVV10 single point with band energies (28 atoms, 12 k-points, bands at 1 k-point): 32 s on 4 vCPUs (Intel Xeon).", "HSE06 single point with band energies (28 atoms, 12 k-points, bands at 4 k-points): 38 s on 32 vCPUs (Intel Xeon).", "HSE06 single point, 3 runs (56 atoms, cell with vacuum): from 50 s (2 k-points) to 8.4 min (6 k-points) on 16 vCPUs, summing to 10 min.", "Together these used 17 vCPU-hours.", "These runs were for 5 cuts of its faces together."]}}